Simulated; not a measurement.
{"formula": "CrO2Cl2", "space_group": "P2_1", "property": "band gap", "method": {"name": "HSE06, without phonons or spin–orbit coupling, but for the values that name the coupling", "program": "dft", "known_error": ""}, "notes": ["HSE06's band edges were sought on its k-mesh, at points where the ground state's bands lie at or near their edges, and where its own levels pointed to a narrower gap. So a place that symmetry doesn't fix is usually taken from those bands, and is only rough.", "Coordinates of k are in the reciprocal axes of the conventional cell."], "structure": {"cell": {"a": 6.306, "b": 4.817, "c": 7.039, "beta": 106.79}, "sites": [["Cr", "2a", 0.1559, 0, 0.2714], ["Cl", "2a", 0.2885, 0.1279, 0.5687], ["Cl", "2a", 0.3569, 0.133, 0.097], ["O", "2a", 0.0824, 0.6194, 0.8135], ["O", "2a", 0.144, 0.6766, 0.2647]], "relaxed_in": "r²SCAN+rVV10", "starting_structure": "a calculated one from the Materials Project"}, "values": {"band_gap_eV": 3.46, "gap_type": "indirect", "valence_top_at": "near k = (0.41, 0.48, 0.03)", "conduction_bottom_at": "zone-boundary point k = (0.5, 0, 0)", "least_direct_gap_eV": 3.5, "least_direct_gap_at": "Γ", "band_gap_with_spin_orbit_eV": 3.46}, "ground_state": {"method": "r²SCAN+rVV10", "program": "dft", "energy_above_hull_meV_per_atom": 94, "band_gap_eV": 2.46, "magnetic_order": "none"}, "notes_on_the_results": {"notes": ["Spin–orbit coupling doesn't change the gap in r²SCAN on this structure, and so is taken not to change HSE06's."]}, "run_times": {"this_property": ["HSE06 single point with band energies (10 atoms, 48 k-points, bands at 6 k-points): 21 s on 16 vCPUs (AMD EPYC).", "r²SCAN single point, 2 runs (10 atoms): 8 s (48 k-points) and 16 s (200 k-points) on 4 vCPUs (AMD EPYC).", "r²SCAN single point with band energies (10 atoms, 48 k-points, bands at 115 k-points): 10 s on 16 vCPUs (AMD EPYC).", "r²SCAN single point with band energies, 2 runs (10 atoms, 48 k-points): 9 s (bands at 10 k-points) and 14 s (bands at 57 k-points) on 4 vCPUs (AMD EPYC).", "r²SCAN+SOC single point with band energies (10 atoms, 48 k-points, with a search for the band edges over many further k-points): 25 s on 16 vCPUs (AMD EPYC).", "Together these used 18 vCPU-minutes.", "Of these, the runs added for a study of the band edges with spin–orbit coupling (methods run: r²SCAN, r²SCAN+SOC) used 12 vCPU-minutes.", "A calculation may also rest on runs that weren't added for it."]}}